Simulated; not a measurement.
{"formula": "C3H4LiN7O", "space_group": "P-1", "property": "Seebeck coefficient against doping and temperature", "of": {"carriers": "electrons"}, "method": {"name": "Boltzmann equation at a constant relaxation time, on r²SCAN's bands with spin–orbit coupling and without rVV10", "program": "The DFT code and BoltzTraP2 26.3.1", "known_error": "In our only tests with gaps over 1 eV in r²SCAN, on three oxides and TiCoSb, whose gaps reach 2.2 eV, it fell short of all 14 measured coefficients, typically by a third. Our checks add no k-points between the lines that a note describes, so a value can occasionally be off by several times what they show, above all where many bands cross near an edge, as in a supercell."}, "notes": ["Each mass is that of one parabolic band with as many electrons and the same conductivity or Seebeck coefficient.", "The values without an axis are for grains of all orientations side by side. In so low a symmetry the axes are the conductivity's principal ones, which are found anew at each doping and temperature.", "While one sign of carrier conducts, the coefficient depends on how the relaxation time changes with energy, and not on its length. The second set of values has scattering in proportion to the density of states, which in doped crystals missed measurements by more, nearly always falling short, and sometimes had the wrong sign.", "The highest power factor is sought among the dopings of 10¹⁷ to 10²¹ per cm³ that give the coefficient the carriers' own sign, and leave the Fermi level within 0.5 eV of the gap.", "Doping only moves the Fermi level in the static crystal's bands, which is crude at 10²¹ per cm³. Phonon drag and polarons are left out, and whether the crystal can be so doped or so heated isn't calculated.", "The remaining notes are on the crystal's structure and ground state.", "The gap in r²SCAN+rVV10 is typically 20 to 30% too narrow, by our tests."], "structure": {"cell": {"a": 3.385, "b": 9.813, "c": 10.438, "alpha": 115.7, "beta": 89.79, "gamma": 99.26}, "sites": [["Li", "2i", 0.0112, 0.3208, 0.0007], ["C", "2i", 0.0815, 0.7614, 0.3146], ["C", "2i", 0.2056, 0.5496, 0.3126], ["C", "2i", 0.2854, 0.7755, 0.5478], ["O", "2i", 0.4545, 0.2152, 0.0009], ["N", "2i", 0.0266, 0.6554, 0.1828], ["N", "2i", 0.1058, 0.5213, 0.1815], ["N", "2i", 0.1945, 0.6998, 0.4006], ["N", "2i", 0.2611, 0.9222, 0.6256], ["N", "2i", 0.37, 0.9456, 0.7574], ["N", "2i", 0.4025, 0.707, 0.6227], ["N", "2i", 0.4531, 0.8191, 0.7557], ["H", "2i", 0.0414, 0.8796, 0.3529], ["H", "2i", 0.29, 0.4699, 0.3493], ["H", "2i", 0.4156, 0.114, 0.9153], ["H", "2i", 0.4645, 0.1954, 0.0865]], "relaxed_in": "r²SCAN+rVV10", "starting_structure": "a measured one from the Crystallography Open Database"}, "values": {"net_doping_per_cm3": [1e+18, 1e+19, 1e+20, 1e+21], "seebeck_coefficient_microvolt_per_K": {"300 K": [-581, -383, -194, -47], "600 K": [-660, -462, -266, -84], "900 K": [-701, -502, -305, -116]}, "seebeck_coefficient_with_scattering_by_density_of_states_microvolt_per_K": {"300 K": [-530, -333, -147, -37], "600 K": [-618, -420, -227, -69], "900 K": [-668, -469, -274, -95]}, "seebeck_coefficient_by_axis_microvolt_per_K": {"best conducting": {"300 K": [-586, -389, -200, -45], "600 K": [-664, -465, -269, -85], "900 K": [-701, -503, -306, -129]}, "second": {"300 K": [-591, -394, -206, -62], "600 K": [-680, -482, -286, -98], "900 K": [-721, -523, -325, -117]}, "third": {"300 K": [-560, -363, -170, -7], "600 K": [-621, -423, -225, -34], "900 K": [-655, -457, -259, -66]}}, "conductivity_over_relaxation_time_1e18_per_ohm_m_s": {"300 K": [0.013, 0.13, 1.3, 9.4], "600 K": [0.011, 0.11, 1.1, 8.4], "900 K": [0.0094, 0.094, 0.92, 7.6]}, "conductivity_over_relaxation_time_by_axis_1e18_per_ohm_m_s": {"best conducting": {"300 K": [0.016, 0.16, 1.6, 13], "600 K": [0.014, 0.14, 1.4, 12], "900 K": [0.013, 0.12, 1.2, 11]}, "second": {"300 K": [0.012, 0.12, 1.2, 11], "600 K": [0.011, 0.11, 1.1, 10], "900 K": [0.011, 0.11, 1.1, 9.6]}, "third": {"300 K": [0.011, 0.11, 0.98, 3.9], "600 K": [0.007, 0.07, 0.65, 3.3], "900 K": [0.0049, 0.049, 0.46, 2.8]}}, "fermi_level_above_the_conduction_band_bottom_eV": {"300 K": [-0.11, -0.05, 0.02, 0.16], "600 K": [-0.28, -0.16, -0.04, 0.15], "900 K": [-0.47, -0.29, -0.11, 0.13]}, "conductivity_mass_in_electron_masses": {"300 K": [2.2, 2.2, 2.2, 3.0], "600 K": [2.6, 2.6, 2.6, 3.3], "900 K": [3.0, 3.0, 3.1, 3.7]}, "seebeck_mass_in_electron_masses": {"300 K": [2.0, 2.0, 2.0, 1.6], "600 K": [1.8, 1.8, 1.8, 1.5], "900 K": [1.7, 1.7, 1.6, 1.4]}, "highest_power_factor_over_relaxation_time_1e10_W_per_m_K2_s": {"300 K": 5.0, "600 K": 9.4, "900 K": 12}, "doping_at_that_power_factor_per_cm3": {"300 K": 2e+20, "600 K": 3e+20, "900 K": 4e+20}, "seebeck_coefficient_at_that_power_factor_microvolt_per_K": {"300 K": -152, "600 K": -175, "900 K": -180}, "gap_of_these_bands_eV": 4.07}, "ground_state": {"method": "r²SCAN+rVV10", "program": "dft", "energy_above_hull_meV_per_atom": 234, "magnetic_order": "none"}, "notes_on_the_results": {"notes": ["The bands have a gap of 4.07 eV, against a gap of 4.07 eV without spin–orbit coupling.", "Within 0.3 eV of their bottom, the conduction bands have minima at the zone-boundary point k = (0.5, −0.5, 0.5) (one valley) and at the zone-boundary point k = (0.5, 0, 0) (one valley, 0.28 eV higher). Here k is in the reciprocal axes of the conventional cell. Valleys with a barrier of under 15 meV between them count as one. Where two bands cross, the interpolation can make the crossing look like a valley.", "The sums count the calculated bands' states within 1.2 eV of the band edges, with BoltzTraP2's limit on the Fermi function's argument (fd._FD_XMAX) set to 60. For the second set, our script finds the mean squared velocity at each energy in bins of 0.005 meV, on up to eight randomly shifted k-meshes.", "BoltzTraP2 interpolated the bands from 664 k-points that symmetry leaves distinct, and misses further points near the edges by about 1 meV. The crystal's lattice planes lie up to 9.4 Å apart, so each k-point near a band edge was put on a line of 12 across the zone, at right angles to those planes. As a check, the sums were repeated with lines of half as many, and with a Fourier series that is smoother from one line to the next, each time with other random shifts. That changes the given tables of Seebeck coefficients and conductivities by 1% or less, with a coefficient's size taken as at least 86 μV/K and at most 500."]}, "run_times": {"this_property": ["r²SCAN single point, 2 runs (32 atoms): 6 s (40 k-points) and 14 s (144 k-points) on 16 vCPUs (AMD EPYC).", "r²SCAN single point with band energies, 2 runs (32 atoms, 40 k-points): 8 s (bands at 29 k-points) and 16 s (bands at 101 k-points) on 16 vCPUs (AMD EPYC).", "r²SCAN+SOC single point with band energies, 2 runs (32 atoms, 40 k-points): 18 s (bands at 74 k-points) and 1.8 min (bands at 182 k-points) on 16 vCPUs.", "r²SCAN+SOC single point with band energies, 2 runs (32 atoms, 40 k-points, bands at 227 k-points): 1.9 to 3.6 min each on 16 vCPUs (Intel Xeon).", "BoltzTraP2, band interpolation and Boltzmann transport, 3 runs (32 atoms, 12 bands): from 22 s to 23 s (both of those: 664 irreducible k-points) on 4 vCPUs (AMD EPYC), summing to 67 s.", "BoltzTraP2, band interpolation and search for valleys (32 atoms, 12 bands, 216 irreducible k-points): 3 s on 4 vCPUs (Intel Xeon).", "Together these used 2.3 vCPU-hours."]}}